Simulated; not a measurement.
{"formula": "BaBSe3", "space_group": "C2/m", "property": "band gap", "method": {"name": "HSE06, without phonons or spin–orbit coupling", "program": "dft", "known_error": "In our tests HSE06 closed several narrow gaps, of up to 0.3 eV, and an optical one of 0.75 eV. A zero can also be false where the real crystal has a lower symmetry."}, "notes": ["The calculation keeps the crystal's symmetry, so it could miss a gap that needs orbitals or charges to order, or atoms to pair."], "structure": {"cell": {"a": 12.377, "b": 5.976, "c": 8.582, "beta": 115.36}, "sites": [["Ba", "4i", 0.2002, 0, 0.2211], ["B", "4i", 0.1211, 0, 0.7381], ["Se", "4i", 0.2252, 0, 0.6281], ["Se", "8j", 0.0613, 0.2515, 0.8277]], "relaxed_in": "r²SCAN+rVV10", "starting_structure": "a calculated one from the Alexandria database"}, "values": {"band_gap_eV": 0.0}, "ground_state": {"method": "r²SCAN+rVV10", "program": "dft", "energy_above_hull_meV_per_atom": 108, "band_gap_eV": 0.0, "magnetic_order": "none"}, "run_times": {"this_property": ["HSE06 single point with band energies (10 atoms, 60 k-points, bands at 10 k-points): 21 s on 16 vCPUs (AMD EPYC)."]}}